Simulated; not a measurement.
{"formula": "K3Ag2NiCl8", "space_group": "P-3m1", "property": "band gap", "method": {"name": "HSE06, without phonons or spin–orbit coupling", "program": "dft", "known_error": "In our tests HSE06 and r²SCAN disagreed on which magnets are half-metals, as on Co₂MnSi and Co₂FeSi, and we have no test of one spin's gap against measurement."}, "notes": ["HSE06 exaggerates a metal's splitting of the spins, and can make a half-metal of one that really has no such gap, or no moments.", "The calculation keeps the crystal's symmetry, so it could miss a gap that needs orbitals or charges to order, or atoms to pair.", "The remaining notes are on the crystal's structure and ground state.", "r²SCAN+U+rVV10 can choose the wrong magnetic order, or give one to a crystal that really has none."], "caution": "The crystal's structure or ground state is in some doubt; see the notes after the results.", "structure": {"cell": {"a": 6.757, "c": 9.28}, "sites": [["K", "1a", 0, 0, 0], ["K", "2d", "1/3", "2/3", 0.3924], ["Ag", "2d", "1/3", "2/3", 0.82], ["Ni", "1b", 0, 0, 0.5], ["Cl", "2d", "1/3", "2/3", 0.0755], ["Cl", "6i", 0.1599, 0.8401, 0.6548]], "relaxed_in": "r²SCAN+U+rVV10 (U = 2.4 eV on Ni)", "starting_structure": "a calculated one from the Alexandria database"}, "values": {"band_gap_eV": 0.0, "gap_of_one_spin_eV": 3.41, "sizes_of_the_largest_moments_within_atomic_spheres_μB": {"Ni": 1.5, "Ag": 0.1}}, "ground_state": {"method": "r²SCAN+U+rVV10", "program": "dft", "energy_above_hull_meV_per_atom": 110, "band_gap_eV": 0.0, "magnetic_order": "ferromagnetic", "kind_of_order_is_decided_in_this_method": false}, "notes_on_the_results": {"notes": ["It is a half-metal in HSE06: the minority spin has a gap of 3.41 eV, with the Fermi level about 0.7 eV above the gap's lower edge.", "In r²SCAN+U+rVV10 it is a half-metal too.", "The remaining notes are on the crystal's structure and ground state.", "The magnetic order is undecided, since the lowest states are too close to rank with confidence.", "The ground state's Fermi level lies about 0.3 eV below a gap of about 1.7 eV, with 1 hole between them for every 14 atoms.", "The crystal comes out as a metal with its U, which suits insulators: a U favours moments, and an order of charges or orbitals that would open a gap can be missed."]}, "run_times": {"this_property": ["HSE06 single point with band energies (14 atoms, 48 k-points, bands at 6 k-points, spin-polarised): 73 s on 16 vCPUs (Intel Xeon).", "HSE06 single point with band energies (14 atoms, 48 k-points, bands at 6 k-points, spin-polarised): 70 s on 32 vCPUs (Intel Xeon).", "PBEsol+U single point, 2 runs (14 atoms, 9 k-points, spin-polarised): 8 to 13 s each on 4 vCPUs (Intel Xeon).", "PBEsol+U search for the lowest filling of the orbitals (14 atoms, 9 k-points, spin-polarised, light settings): 12 s on 4 vCPUs (Intel Xeon).", "Together these used 59 vCPU-minutes."]}}